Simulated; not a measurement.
{"molecule": "IrO2", "what": "How iridium dioxide ionises, takes up an electron and breaks into ions, in the gas", "formula": "IrO2", "about": "Each species is calculated as one molecule in vacuum, in its lowest form found. Molecules are chosen to fill series, and some have never been made.", "series": ["The ions of MO2, in the gas", "The ions of IrOₙ, in the gas", "The ions of IrO2Hₙ, in the gas", "The ions of IrO2Fₙ, in the gas", "The ions of IrO2Clₙ, in the gas", "The ions of IrO2Brₙ, in the gas", "The ions of IrO2Iₙ, in the gas", "The ions of IrO2(OH)ₙ, in the gas", "Ions by the loss of O from MO2, in the gas", "Ions by the loss of O from IrOₙ, in the gas", "Ions by the loss of O from IrO2Hₙ, in the gas", "Ions by the loss of O from IrO2Fₙ, in the gas", "Ions by the loss of O from IrO2Clₙ, in the gas", "Ions by the loss of O from IrO2Brₙ, in the gas", "Ions by the loss of O from IrO2Iₙ, in the gas", "Ions by the loss of O from IrO2(OH)ₙ, in the gas"], "method": {"program": "PySCF 2.15.1, with density fitting. Our own code converges most of its orbitals, by direct minimisation, moves the atoms, and does some of its sums in a faster order.", "structures": "Relaxed in ωB97X-D3(BJ) and def2-TZVP (def2-SVP on C and H past 12 atoms), with core potentials beyond Kr, and with diffuse s and p functions for an anion. Differences of its forces gave the harmonic vibrations. Hirshfeld's charges and spins rest on spherical, spin-restricted Hartree–Fock atoms in their ground configurations, with fractional fillings.", "search": "A neutral's shapes, conformers and spins were searched with the learned potential OrbMol-v2, and then with DFT. Each ion was relaxed in its likely spins, first in def2-SVP, from the neutral's structure, from forms that the potential proposed and, with up to 8 atoms, from stretched and bent ones. It's the lowest form that any start reached, even if its bonds changed. Other isomers weren't searched for, and may lie lower.", "energies": "Differences of single points on those structures, with all electrons and scalar relativity (X2C), in x2c-TZVPPall with diffuse s, p and d functions (on H, x2c-TZVPall with a diffuse s). Each electronic state is the lowest found in ωB97X-D3(BJ), and the other methods start from it. Open shells are unrestricted, and so is a singlet where that was found to lower it. The main method is ωB97M-V, whose VV10 term is added after convergence, and B2GP-PLYP is a double hybrid. Each species has the spin that is lowest in ωB97M-V, unless all three other functionals put another lower. PBE0, and r²SCAN more so, tend to spread a hole or an extra electron too widely, which makes such ions too stable. An anion counts only if it holds its electron, in ωB97M-V and at its own structure, since the energy of one that doesn't depends on the basis.", "CCSD(T)": "On BHandHLYP's determinant of the same state, in x2c-QZVPPall with diffuse s to f functions (on H, x2c-TZVPPall with diffuse s and p). The empty orbitals are cut to the natural ones with fillings over about 10⁻⁴, and MP2 adds the rest. The valence is correlated, with the outer core of groups 1 to 12 and the filled d shell of groups 13 and 14. It isn't extrapolated to a complete basis.", "shared_terms": "Every method's value includes the same spin–orbit shift, from two-component X2C with Boettger's screening, in a split-valence basis, with 30% exact and 70% non-collinear Slater exchange, whose spin part is scaled where a transition metal's spin would otherwise change. In tests that scaling itself lowered a state by up to 0.14 eV (2% of an ionisation energy), and which states had it isn't recorded. The shift can also miss much of a degenerate level's lowering, which matters most in small radicals of heavy metals. Adiabatic values and thresholds are for 0 K, with the same unscaled zero-point energies. Vertical ones have none. An affinity is positive where the anion lies below the neutral."}, "checks_against_measurements": ["On 24 measured vertical ionisation energies of transition metals' compounds (d⁰ and d¹⁰ halides and oxides, metallocenes and two carbonyls), ωB97M-V is off by a mean of 0.22 eV (2.3%), which passes the limit of 5% that was set beforehand, as do its trends. It had no case like this one, so this counts as unchecked.", "On 23 measured adiabatic ionisation energies of transition metals' compounds (small oxides, carbonyls, Cp compounds and three monofluorides), ωB97M-V is off by a mean of 0.22 eV (2.9%), which passes the limit of 5% that was set beforehand, as do its trends. It had no case like this one, so this counts as unchecked.", "On 36 measured adiabatic electron affinities of transition metals' compounds (mostly oxides and carbonyls, with only two halides), ωB97M-V is off by a mean of 0.20 eV (9.8%), which passes the limit of 12% that was set beforehand, as do its trends. It had no case like this one, so this counts as unchecked.", "On 14 measured vertical detachment energies (two thirds of them of metal halides' closed-shell anions), ωB97M-V is off by a mean of 0.13 eV (2.7%), but that is too few to judge. It gave no value for 1 more. Its mean signed error is -2.0%, and its largest is 0.22 eV. Its differences between related molecules are 17% off, and 5 of the 5 that are clearly not zero have the right sign. The other methods' mean errors are PBE0-D3(BJ) 11.1% on 14, r²SCAN-D4 15.0% on 14, B2GP-PLYP-D3(BJ) 5.4% on 14, CCSD(T) 1.2% on 14.", "On 16 measured thresholds of dissociative ionisation (of halomethanes, three hydrides and three carbonyls), ωB97M-V is off by a mean of 0.25 eV (2.1%), which passes the limit of 3% that was set beforehand, as do its trends. It had no case like this one, so this counts as unchecked.", "Vertical affinities and the other thresholds have no check of their own."], "check_of_the_search": "120 of these molecules, of up to 25 atoms, were drawn at random and calculated again from other starts, with twice the search. Of 63 main-group ones, 59 kept their ionisation energies and adiabatic affinity within 0.05 eV (about 0.5% of an ionisation energy), and in 1 a value changed by over 0.2 eV or only one search found the ion. Of 57 with a transition metal, 54 kept their ionisation energies and adiabatic affinity within 0.05 eV (about 0.5% of an ionisation energy), and in none a value changed by over 0.2 eV or only one search found the ion.", "check_in_a_second_code": "Psi4 1.11 repeated ωB97M-V's single points for 56 small molecules drawn at random, from its own first guess and with no search for the electronic state. Of 99 adiabatic ionisation energies and affinities, 88 agree within 0.02 eV (about 0.2% of an ionisation energy, or 1% of an affinity), and 9 differ by over 0.1 eV. In 8 of those Psi4's total energies are the higher, as they would be if it stopped in a higher state. The median difference is 0.3 meV. ", "doubts": ["Some of these results are doubtful; see the notes after them."], "ionisation": {"vertical_ionisation_energy": {"eV": {"ωB97M-V": 11.0, "PBE0-D3(BJ)": 11.0, "r²SCAN-D4": 11.02, "B2GP-PLYP-D3(BJ)": 10.49, "CCSD(T)": 10.59}, "agreement": "They agree on its sign, and span 0.53 eV (5% of ωB97M-V's).", "of_which_eV": {"spin–orbit": 0.04}}, "adiabatic_ionisation_energy": {"eV": {"ωB97M-V": 10.64, "PBE0-D3(BJ)": 10.57, "r²SCAN-D4": 10.39, "B2GP-PLYP-D3(BJ)": 10.21, "CCSD(T)": 10.35}, "agreement": "They agree on its sign, and span 0.43 eV (4% of ωB97M-V's).", "of_which_eV": {"zero-point": 0.01, "spin–orbit": -0.19}}, "the_ion's_relaxation_from_the_neutral's_structure_in_ωB97M-V_eV": -0.14, "the_orbital_that_is_emptied_in_ωB97M-V": {"percent_on": {"Ir 6s": 53, "Ir 5d": 31, "O 2p": 15}, "rms_radius_Å": 1.4, "without_that_electron_it_is_a": "singlet"}}, "attachment": {"vertical_electron_affinity": {"eV": {"ωB97M-V": 3.46, "PBE0-D3(BJ)": 3.41, "r²SCAN-D4": 3.44, "B2GP-PLYP-D3(BJ)": 3.34, "CCSD(T)": 3.48}, "agreement": "They agree on its sign, and span 0.14 eV (4% of ωB97M-V's).", "of_which_eV": {"spin–orbit": 0.05}}, "adiabatic_electron_affinity": {"eV": {"ωB97M-V": 3.5, "PBE0-D3(BJ)": 3.46, "r²SCAN-D4": 3.51, "B2GP-PLYP-D3(BJ)": 3.44, "CCSD(T)": 3.59}, "agreement": "They agree on its sign, and span 0.15 eV (4% of ωB97M-V's).", "of_which_eV": {"zero-point": 0.0, "spin–orbit": 0.05}}, "anion's_vertical_detachment_energy": {"eV": {"ωB97M-V": 3.57, "PBE0-D3(BJ)": 3.52, "r²SCAN-D4": 3.54, "B2GP-PLYP-D3(BJ)": 3.41, "CCSD(T)": 3.57}, "agreement": "They agree on its sign, and span 0.16 eV (4% of ωB97M-V's).", "of_which_eV": {"spin–orbit": 0.06}}, "the_ion's_relaxation_from_the_neutral's_structure_in_ωB97M-V_eV": -0.04, "the_extra_electron's_orbital_in_the_relaxed_anion_in_ωB97M-V": {"percent_on": {"Ir 6s": 58, "Ir 5d": 32, "O 2p": 10}, "rms_radius_Å": 1.6, "without_that_electron_it_is_a": "doublet"}}, "breaking": {"a_threshold_is": "The least energy that an electron has to bring, for two parts at rest in their lowest forms. An ion can appear later than that, since no barrier or rate of breaking is calculated, and attachment happens only at the molecule's resonances, which aren't calculated either. A negative threshold means that the step gives out energy. To break a bond into neutrals or an ion pair, an electron usually has to excite the molecule first, which can take several eV more than the energy given. Only the breaks that are listed were calculated, and another, such as one within a ligand or the loss of H2 or HX, may need less.", "breaks": [{"parts": [{"species": "IrO", "name": "iridium monoxide", "spins": {"IrO": "quartet", "IrO⁺": "quintet", "IrO⁻": "triplet"}, "in_ωB97M-V_eV": {"adiabatic ionisation energy": 9.36, "adiabatic electron affinity": 1.89}}, {"species": "O", "name": "oxygen atom", "spins": {"O": "triplet", "O⁺": "quartet", "O⁻": "doublet"}, "in_ωB97M-V_eV": {"adiabatic ionisation energy": 13.79, "adiabatic electron affinity": 1.47}}], "thresholds": [{"bond dissociation energy at 0 K": "IrO2 → IrO + O", "eV": {"ωB97M-V": 5.23, "PBE0-D3(BJ)": 5.28, "r²SCAN-D4": 5.78, "B2GP-PLYP-D3(BJ)": 5.77, "CCSD(T)": 5.73}, "agreement": "They agree on its sign, and span 0.55 eV (11% of ωB97M-V's).", "of_which_eV": {"zero-point": -0.08, "spin–orbit": -0.41}}, {"dissociative ionisation": "e⁻ + IrO2 → IrO⁺ + O + 2 e⁻", "eV": {"ωB97M-V": 14.59, "PBE0-D3(BJ)": 14.55, "r²SCAN-D4": 14.92, "B2GP-PLYP-D3(BJ)": 15.24, "CCSD(T)": 15.0}, "agreement": "They agree on its sign, and span 0.69 eV (5% of ωB97M-V's).", "of_which_eV": {"zero-point": -0.08, "spin–orbit": -0.35}, "dissociation_energy_of_IrO2⁺_into_these_in_ωB97M-V_eV": 3.96}, {"dissociative ionisation": "e⁻ + IrO2 → IrO + O⁺ + 2 e⁻", "eV": {"ωB97M-V": 19.01, "PBE0-D3(BJ)": 19.1, "r²SCAN-D4": 19.46, "B2GP-PLYP-D3(BJ)": 19.42, "CCSD(T)": 19.23}, "agreement": "They agree on its sign, and span 0.45 eV (2% of ωB97M-V's).", "of_which_eV": {"zero-point": -0.08, "spin–orbit": -0.41}, "dissociation_energy_of_IrO2⁺_into_these_in_ωB97M-V_eV": 8.38}, {"dissociative attachment": "e⁻ + IrO2 → IrO⁻ + O", "eV": {"ωB97M-V": 3.34, "PBE0-D3(BJ)": 3.31, "r²SCAN-D4": 3.56, "B2GP-PLYP-D3(BJ)": 3.76, "CCSD(T)": 3.54}, "agreement": "They agree on its sign, and span 0.45 eV (13% of ωB97M-V's).", "of_which_eV": {"zero-point": -0.08, "spin–orbit": -0.17}, "dissociation_energy_of_IrO2⁻_into_these_in_ωB97M-V_eV": 6.84}, {"dissociative attachment": "e⁻ + IrO2 → IrO + O⁻", "eV": {"ωB97M-V": 3.76, "PBE0-D3(BJ)": 3.91, "r²SCAN-D4": 4.29, "B2GP-PLYP-D3(BJ)": 4.4, "CCSD(T)": 4.34}, "agreement": "They agree on its sign, and span 0.64 eV (17% of ωB97M-V's).", "of_which_eV": {"zero-point": -0.08, "spin–orbit": -0.41}, "dissociation_energy_of_IrO2⁻_into_these_in_ωB97M-V_eV": 7.26}, {"ion pair": "e⁻ + IrO2 → IrO⁺ + O⁻ + e⁻", "eV": {"ωB97M-V": 13.12, "PBE0-D3(BJ)": 13.19, "r²SCAN-D4": 13.43, "B2GP-PLYP-D3(BJ)": 13.86, "CCSD(T)": 13.6}, "agreement": "They agree on its sign, and span 0.74 eV (6% of ωB97M-V's).", "of_which_eV": {"zero-point": -0.08, "spin–orbit": -0.35}}]}], "notes": ["In ωB97M-V the lowest dissociative ionisation here is e⁻ + IrO2 → IrO⁺ + O + 2 e⁻, at 14.59 eV. It's the lowest in the other methods too.", "In ωB97M-V the lowest dissociative attachment here is e⁻ + IrO2 → IrO⁻ + O, at 3.34 eV. It's the lowest in the other methods too."]}, "structures": [{"species": "IrO2", "spin": "doublet", "⟨S²⟩_in_ωB97M-V": 0.75, "spins_relaxed": ["doublet", "quartet", "sextet"], "starts_relaxed": {"by the learned potential": 22, "by DFT": 15}, "in_ωB97X-D3(BJ)": {"parts": [{"part": "Ir", "count": 1, "Hirshfeld_charge_e": 0.52, "Hirshfeld_spin": 0.93}, {"part": "O", "count": 2, "distances_Å": {"Ir–O": 1.681}, "Hirshfeld_charge_e": -0.26, "Hirshfeld_spin": 0.03}], "angles_degrees": {"O–Ir–O": [167]}, "zero_point_energy_eV": 0.137, "harmonic_wavenumbers_cm⁻¹": "90 1028 1099", "atoms_Å": "Ir 0.000 0.000 0.000; O 1.579 0.054 0.572; O -1.543 0.340 -0.574"}}, {"species": "IrO2⁺", "spin": "singlet", "⟨S²⟩_in_ωB97M-V": 0.08, "spins_relaxed": ["singlet", "triplet", "quintet"], "electronic_energies_of_other_low_spins_over_this_one_eV": {"triplet": {"ωB97M-V": 0.33, "PBE0-D3(BJ)": 0.24, "r²SCAN-D4": 0.07, "B2GP-PLYP-D3(BJ)": 1.5}}, "starts_relaxed": {"by the learned potential": 36, "by DFT": 17}, "in_ωB97X-D3(BJ)": {"parts": [{"part": "Ir", "count": 1, "Hirshfeld_charge_e": 1.13, "Hirshfeld_spin": 0.0}, {"part": "O", "count": 2, "distances_Å": {"Ir–O": 1.653}, "Hirshfeld_charge_e": -0.07, "Hirshfeld_spin": 0.0}], "angles_degrees": {"O–Ir–O": [143]}, "zero_point_energy_eV": 0.146, "harmonic_wavenumbers_cm⁻¹": "164 1070 1115", "atoms_Å": "Ir 0.000 0.000 0.000; O 1.367 -0.668 0.646; O -1.541 -0.341 -0.491"}}, {"species": "IrO2⁻", "spin": "singlet", "spins_relaxed": ["singlet", "triplet"], "starts_relaxed": {"by the learned potential": 28, "by DFT": 7}, "in_ωB97X-D3(BJ)": {"parts": [{"part": "Ir", "count": 1, "Hirshfeld_charge_e": -0.16}, {"part": "O", "count": 2, "distances_Å": {"Ir–O": 1.706}, "Hirshfeld_charge_e": -0.42}], "angles_degrees": {"O–Ir–O": [179]}, "zero_point_energy_eV": 0.138, "harmonic_wavenumbers_cm⁻¹": "95 96 990 1041", "atoms_Å": "Ir 0.000 0.000 0.000; O 1.598 -0.142 0.579; O -1.596 0.160 -0.580"}}], "notes_on_the_results": {"doubts": ["ωB97M-V is 0.58 eV from CCSD(T) for e⁻ + IrO2 → IrO + O⁻ (and over 0.35 eV for the vertical ionisation energy and 3 more thresholds), so the main value is unsure.", "CCSD(T) is unsure, since its triples move it by 1.09 eV for e⁻ + IrO2 → IrO⁺ + O + 2 e⁻ (and over 0.6 eV for 5 more thresholds).", "The spin–orbit shift, which is only rough for a transition metal's ions, is 0.41 eV for e⁻ + IrO2 → IrO + O⁻ (and over 0.3 eV for 4 more thresholds).", "The methods disagree on the spin of IrO: the doublet is lower in r²SCAN-D4, by up to 0.04 eV. The relaxed IrO is taken as the quartet in every method."]}, "run_times": ["search over shapes, conformers and spins, with the learned potential OrbMol-v2, 2 runs (2 to 3 atoms): 9 to 24 s each on 4 vCPUs (AMD EPYC).", "ωB97X-D3(BJ) relaxations of a neutral species, with its vibrations, and its single points in four functionals and with spin–orbit coupling, and its ions at that structure, its Hartree–Fock orbitals and its dipole in small fields, in PySCF, 3 runs (1 to 3 atoms): 36 to 536 s each on 4 vCPUs (AMD EPYC).", "CCSD(T) in a quadruple-zeta basis, in PySCF, 9 runs (2 to 3 atoms): 68 to 198 s each on 8 vCPUs (AMD EPYC, Intel Xeon).", "search over the ions' shapes, conformers and spins, with the learned potential OrbMol-v2 (3 atoms): 20 s on 4 vCPUs (AMD EPYC).", "ωB97X-D3(BJ) relaxations of a cation, with its vibrations, and its single points in four functionals and with spin–orbit coupling, in PySCF, 3 runs (1 to 3 atoms): 7 to 1,010 s each on 4 vCPUs (AMD EPYC, Intel Xeon).", "ωB97X-D3(BJ) relaxations of an anion, with its vibrations, and its single points in four functionals and with spin–orbit coupling, in PySCF, 3 runs (1 to 3 atoms): 10 to 279 s each on 4 vCPUs (AMD EPYC).", "CCSD(T) in a quadruple-zeta basis, in PySCF, 3 runs (1 atoms): 5 to 10 s each on 4 vCPUs (AMD EPYC)."]}